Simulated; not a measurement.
{"formula": "AgIrF6", "space_group": "R-3", "property": "surface energy and band edges", "of": {"face": "(1 0 -1 4)", "termination": "F, with F at 0.94 Å beneath it as cut"}, "method": {"name": "r²SCAN on a slab, with HSE06 for the band edges that are marked so", "program": "dft", "known_error": "Magnets with a gap are untested, and on ten faces of other crystals ionisation energies were on average 0.8 eV too low in r²SCAN and 0.4 eV off in HSE06, and up to 1.7 and 1.1 too low."}, "notes": ["The slab was started in the crystal's magnetic order, and no other was tried at the face.", "The moments are sizes, for each element's outermost atoms, however deep those lie. Each is within a sphere whose radius is about 0.4 of its atom's shortest bond, so a change in that bond at the face changes the value by that alone.", "The cut isn't flat, but goes round some atoms.", "The cut breaks 9.9 Ag–F (2.33 Å) bonds per nm², for the two new faces together.", "The slab's atoms weren't shaken in DFT, so any distortion that orders the orbitals at the face may have been missed. In our tests with a U on six faces whose ions have a choice of orbitals, shaking lowered two surface energies, by 12 and 23%.", "The slab is bare and stoichiometric. A learned potential (PET-OMat) chose its cut and starting positions, from which r²SCAN relaxed it, with its middle held. A reconstruction may have been missed.", "The remaining notes are on the crystal's structure and ground state.", "The ground state's two gaps alone don't show whether spin–orbit coupling has inverted the bands.", "The magnetic orders were compared without spin–orbit coupling, which is strong on Ir, and can change which is lowest.", "r²SCAN can choose the wrong magnetic order, or give one to a crystal that really has none."], "caution": "Some of these results are doubtful; see the notes after them.", "values": {"surface_energy_J_per_m2": 0.25, "ionisation_energy_eV": 7.41, "electron_affinity_eV": 7.17, "ionisation_energy_hse06_eV": 8.82, "electron_affinity_hse06_eV": 7.44, "gap_at_face_eV": 0.25, "tensile_surface_stress_averaged_over_directions_N_per_m": 0.4, "outer_atoms_move_out_from_slab_middle_A": {"F": 0.07}, "moment_within_spheres_of_topmost_atoms_μB": {"Ir": 0.86}, "their_moment_within_spheres_in_the_crystal_μB": {"Ir": 0.8}}, "structure": {"cell": {"a": 5.176, "c": 15.009}, "sites": [["Ag", "3a", 0, 0, 0], ["Ir", "3b", 0, 0, 0.5], ["F", "18f", 0.0232, 0.3099, 0.4263]], "relaxed_in": "r²SCAN", "starting_structure": "a calculated one, made by putting other elements into a structure from the Materials Project or the Crystallography Open Database and relaxing it with the learned potential PET-OMat", "slab": {"atoms": 96, "thickness_A": 17.3, "surface_cell": {"a": 9.35, "b": 9.43, "gamma": 65.7}}}, "ground_state": {"method": "r²SCAN", "program": "dft", "energy_above_hull_meV_per_atom": 0, "magnetic_order": "antiferromagnetic"}, "notes_on_the_results": {"notes": ["HSE06 changes the step in potential across the face by 0.5 eV, far more than usual, so its band edges are less sure.", "The values leave out spin–orbit coupling, which takes the crystal's gap from 0.25 to 0.16 eV, and can move both band edges. If it inverts the bands, the real face may have states that cross the gap.", "The remaining notes are on the crystal's structure and ground state.", "In its magnetic order, a distortion strains the crystal by up to 1.6% and shifts atoms by up to 0.04 Å, which is averaged out in the structure that is given.", "Without a U, the gap in r²SCAN of a compound with moments on an open d shell can be several times too narrow."]}, "run_times": {"this_property": ["The learned potential PET-OMat, first guess at the structure, which DFT may not use (16 atoms): 9 s on 4 vCPUs (AMD EPYC).", "The learned potential PET-OMat, screening and relaxations of candidate slabs, 4 runs: from 2.4 min (at most 96 atoms, 1 face) to 9.7 min (at most 200 atoms, 1 face) on 16 vCPUs, summing to 24 min.", "r²SCAN relaxation in a fixed cell, 6 runs (spin-polarised, cell with vacuum): from 3.0 min (64 atoms, 9 k-points, 11 steps) to 13 min (96 atoms, 9 k-points, 11 steps) on 16 vCPUs, summing to 46 min.", "r²SCAN single point, 12 runs (spin-polarised): from 15 s (16 atoms, 108 k-points) to 5.1 min (96 atoms, 12 k-points, cell with vacuum) on 16 vCPUs, summing to 21 min.", "r²SCAN single point with band energies, 4 runs (spin-polarised): from 33 s (16 atoms, 90 k-points, bands at 1 k-point) to 4.9 min (80 atoms, 15 k-points, bands at 22 k-points, cell with vacuum) on 16 vCPUs, summing to 11 min.", "r²SCAN single point with band energies (16 atoms, 30 k-points, bands at 1 k-point, spin-polarised): 29 s on 4 vCPUs (Intel Xeon).", "HSE06 single point with band energies (16 atoms, 30 k-points, bands at 6 k-points, spin-polarised): 63 s on 16 vCPUs (Intel Xeon).", "HSE06 single point, 3 runs (spin-polarised, cell with vacuum): from 7.6 min to 15 min (both of those: 64 atoms, 4 k-points) on 16 vCPUs (Intel Xeon), summing to 35 min.", "Together these used 37 vCPU-hours.", "These runs were for 3 cuts of its faces together."]}}